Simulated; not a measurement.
{"formula": "Mg4Ir", "space_group": "I4/m", "property": "relaxed structure and formation energy", "method": {"name": "r²SCAN", "program": "dft", "known_error": "On alloys and other crystals with few anions or none in our tests, it missed measured formation enthalpies by 0.05 eV per atom and volumes by 1.5% on average. Its competing phases and elements may have used any of our builds. Put on one zero, their energies agreed within 0.13 meV per atom in nine of ten, but about one magnetic run in fifty ended in another state."}, "notes": ["A learned potential took the relaxation's first steps, and DFT finished it. No distortion of lower symmetry was looked for, except any that an order of spins or orbitals brings, so the crystal may be unstable against one.", "The values with spin–orbit coupling rest on a further run, with no atom moved. All the others leave it out.", "The hull is built from a list of measured and predicted phases of these elements, in the same method. Most of those were relaxed by a learned potential and then loosely by DFT, which in a few left the potential's cell as it was.", "In our tests the cohesive energies of 22 transition metals missed by 0.4 eV per atom on average, and a compound carries its elements' errors in proportion.", "The states at the Fermi level are averaged over about 0.1 eV.", "The formation energy is relative to hcp Mg and fcc Ir.", "Our list of phases has no other structure of this formula, so none was compared."], "values": {"formation_energy_eV_per_atom": -0.213, "energy_above_hull_meV_per_atom": 83, "cohesive_energy_eV_per_atom": 3.01, "band_gap_eV": 0.0, "states_at_fermi_level_per_eV_per_atom": 0.35, "unenhanced_sommerfeld_coefficient_mJ_per_K2_per_mol_of_atoms": 0.82, "density_g_per_cm3": 5.4, "volume_Å3_per_atom": 17.8, "magnetic_order": "none", "formation_energy_with_spin_orbit_eV_per_atom": -0.204, "band_gap_with_spin_orbit_eV": 0.0, "states_at_fermi_level_with_spin_orbit_per_eV_per_atom": 0.35, "dimensions_of_bonding": 3, "is_polar": false, "nearest_neighbours_Å": {"Mg–Mg": 2.81, "Mg–Ir": 2.86}, "neighbours": {"Mg": "9 Mg (4 at 2.81, 4 at 3.07 and 1 at 3.12 Å) and 3 Ir (1 at 2.86 and 2 at 2.91 Å) [cuboctahedron]", "Ir": "12 Mg (4 at 2.86 and 8 at 2.91 Å) [cuboctahedron]"}, "lowest_mixture_of_other_formulas": [{"formula": "Mg3Ir", "space_group": "P6_3cm", "share_of_atoms": 0.556, "formation_energy_eV_per_atom": -0.35, "structure_is_from": "the Materials Project"}, {"formula": "Mg44Ir7", "space_group": "F-43m", "share_of_atoms": 0.444, "formation_energy_eV_per_atom": -0.228, "structure_is_from": "the Materials Project"}], "energy_above_that_mixture_meV_per_atom": 83}, "structure": {"cell": {"a": 6.464, "c": 4.259}, "sites": [["Mg", "8h", 0.2136, 0.3871, 0], ["Ir", "2a", 0, 0, 0]], "relaxed_in": "r²SCAN", "before_relaxation": {"source": "a calculated one from the Alexandria database", "space_group": "I4/m", "cell": {"a": 6.566, "c": 4.218}, "sites": [["Mg", "8h", 0.2145, 0.3889, 0], ["Ir", "2a", 0, 0, 0]]}}, "notes_on_the_results": {"notes": ["No lower state came from starting with parallel or opposed spins."]}, "run_times": {"relaxation_and_ground_state": ["The learned potential PET-MAD, first guess at the structure, which DFT may not use (5 atoms): 12 s on 4 vCPUs (AMD EPYC).", "r²SCAN single point, 6 runs: from 6 s (5 atoms, 360 k-points, light settings) to 12 s (5 atoms, 1,215 k-points) on 4 vCPUs, summing to 52 s.", "r²SCAN single point, 2 runs (10 atoms, 180 k-points, spin-polarised, light settings): 6 s each on 16 vCPUs (AMD EPYC).", "r²SCAN relaxation (5 atoms, 384 k-points, 10 steps): 23 s on 4 vCPUs (Intel Xeon).", "r²SCAN relaxation (5 atoms, 1,215 k-points, 5 steps): 9 s on 16 vCPUs (AMD EPYC).", "r²SCAN single point with band energies (5 atoms, 500 k-points, bands at 366 k-points): 13 s on 4 vCPUs (AMD EPYC).", "r²SCAN single point with density of states (5 atoms, 7×7×7 k-mesh, 14×14×14 k-mesh for the density of states): 9 s on 4 vCPUs (AMD EPYC).", "r²SCAN+SOC single point with density of states (5 atoms, 7×7×7 k-mesh, 14×14×14 k-mesh for the density of states): 16 s on 16 vCPUs (AMD EPYC).", "Together these used 17 vCPU-minutes."]}}